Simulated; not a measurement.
{"formula": "BaSrAg10", "space_group": "Pmmm", "property": "plasma frequency and Fermi velocity", "method": {"name": "r²SCAN", "program": "The DFT code and BoltzTraP2 26.3.1", "known_error": "In our tests on 28 metals, its plasma frequencies missed the measured ones by 13% in the median and were mostly too high, most of all in the magnets Fe and FeSn, at 1.7 and 2.6 times the measured."}, "notes": ["BoltzTraP2 interpolated the bands from 13398 irreducible k-points. The sums over the Fermi surface are at 300 K, without spin–orbit coupling. The plasma frequency is Drude's, unscreened. All electrons are taken to have one mean free path λ, which isn't calculated. Correlations that make electrons heavier are left out."], "values": {"plasma_frequency_eV": 5.24, "rms_fermi_velocity_1e5_m_per_s": 7.57, "resistivity_times_mean_free_path_1e-16_ohm_m2": 14.7, "lowest_plasma_frequency_eV": 4.15, "highest_plasma_frequency_eV": 6.86, "resistivity_times_mean_free_path_along_best_axis_1e-16_ohm_m2": 9.63, "resistivity_times_mean_free_path_along_worst_axis_1e-16_ohm_m2": 20.5}, "structure": {"cell": {"a": 4.613, "b": 5.768, "c": 9.981}, "sites": [["Ba", "1a", 0, 0, 0], ["Sr", "1g", 0, 0.5, 0.5], ["Ag", "1d", 0.5, 0, 0.5], ["Ag", "1f", 0.5, 0.5, 0], ["Ag", "2q", 0, 0, 0.3383], ["Ag", "2r", 0, 0.5, 0.1721], ["Ag", "4v", 0.5, 0.2524, 0.2545]], "relaxed_in": "r²SCAN", "starting_structure": "a calculated one from the Alexandria database"}, "ground_state": {"method": "r²SCAN", "program": "dft", "energy_above_hull_meV_per_atom": 0, "magnetic_order": "none"}, "notes_on_the_results": {"notes": ["The plasma frequency is 6.86 eV along a, 4.26 along c and 4.15 along b, with a root mean square of 5.24. On their own k-mesh, these sums have 0.41 states per eV and atom at the Fermi level.", "The resistivity times λ is 9.63 × 10⁻¹⁶ Ω m² along a, 19.4 along c and 20.5 along b, with a harmonic mean of 14.7."]}, "run_times": {"this_property": ["r²SCAN single point with band energies, 43 runs (12 atoms, 180 k-points): from 12 s (bands at 60 k-points) to 86 s (bands at 717 k-points) on 16 vCPUs, summing to 24 min.", "BoltzTraP2, band interpolation and Boltzmann transport, 5 runs (12 atoms): from 7 s (6 bands, 60 irreducible k-points) to 34 s (7 bands, 2,338 irreducible k-points) on 4 vCPUs (Intel Xeon), summing to 76 s.", "BoltzTraP2, band interpolation and Boltzmann transport, 2 runs (12 atoms, 7 bands): 2.2 min (6,450 irreducible k-points) and 11 min (13,398 irreducible k-points) on 32 vCPUs.", "Together these used 13 vCPU-hours."]}}